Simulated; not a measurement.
{"material": "amorphous Si₆₄Al₃₆ oxynitride with 42% N", "family": "silicate glasses and oxynitrides", "design": {"base": "Si", "second": "Al", "second_percent": 36, "third": null, "third_percent": 0, "fourth": null, "fourth_percent": 0, "nitrogen": 42}, "nominal_atomic_percent": {"Al": 14.38, "N": 25.23, "O": 34.84, "Si": 25.56}, "method": "One cell of this glass, which learned potentials quenched from the melt and DFT then relaxed. One cell's values scatter about the glass's. Springs kept the hot anions from pairing. So fast a quench leaves more disorder than a real glass has, and the composition may really crystallise or unmix. VASP then calculated the cells in r²SCAN+rVV10 at one k-point, without spin. A cell counts as relaxed if no force is over 0.15 eV/Å. A learned potential proposes how the ions follow a strain or a field, and directions in which it slides are pinned. That can leave one cell's modulus a fifth too high. The moduli are Voigt's averages, an upper bound. Neighbours are counted within 1.32 times the cation's usual distance to its three nearest anions, and their means are over the cations. The mean bond length averages each kind of bond's median. The formation energy is from the elements' crystals and molecules, whose runs had their own cutoff and k-meshes, with no correction. The electrons' responses are plain r²SCAN's. The spectrum is of independent electrons on a finer mesh, with the empty bands raised by HSE06's shift. Tauc's line is fitted where α is 30,000 to 200,000 per cm, and no gap is given where it ends well below the cells' lowest transitions. The index is at 633 nm, from ε∞ in a finite field, with that spectrum's dispersion.", "check_against_measurements": {"summary": "Against measurements on dense films and bulk glasses of oxides and oxynitrides, this method's mean error, and its root-mean-square error in a change, were: density 1% low and 5% (45 cases); Young's modulus 18% low and 21% (29 cases); index 1% high and 3% (34 cases); dielectric constant κ 3% low and 37% (76 cases); Tauc gap 13% low and 23% (31 cases, and 1 with no value). Over amorphous materials of all sorts, they were 1% high and 2% for 50 bond lengths, and 1% high and 13% for 53 coordination numbers. No formation energy or thermal conductivity was compared.", "properties": {"density": {"bar": "met", "least_change_taken_as_resolved": "12%"}, "Young's modulus": {"bar": "missed, with an error in a change of 21% (23% among films), against a bar of 11% and 64% for predicting no change", "least_change_taken_as_resolved": "26%"}, "refractive index": {"bar": "missed, with an error in a change of 4.1% among films, against a bar of 3.5% and 19% for predicting no change", "least_change_taken_as_resolved": "7%"}, "dielectric constant κ": {"bar": "missed, with an error in a change of 37% (45% among films), against a bar of 15% and 90% for predicting no change", "least_change_taken_as_resolved": "57%"}, "Tauc gap": {"bar": "missed, with an error in a change of 23%, against a bar of 9% and 39% for predicting no change", "least_change_taken_as_resolved": "26%"}, "mean bond length": {"bar": "missed, with an error in a change of 2.7% among films, against a bar of 2% and 22% for predicting no change", "least_change_taken_as_resolved": "4%"}, "mean coordination number": {"bar": "missed, with an error in a change of 13% (15% among films), against a bar of 10% and 69% for predicting no change", "least_change_taken_as_resolved": "17%"}}}, "atoms_in_the_cell": {"Al": 14, "N": 26, "O": 34, "Si": 26}, "density_g_per_cm3": 2.895, "youngs_modulus_gpa": 155.59, "mean_coordination": 4.125, "mean_bond_length_angstrom": 1.744, "formation_energy_ev_per_atom": -2.129, "static_dielectric_constant": 8.498, "refractive_index": 1.789, "tauc_gap_ev": 5.44, "bulk_modulus_gpa": 105.356, "shear_modulus_gpa": 62.044, "electronic_dielectric_constant": 3.136, "hse06_gap_between_levels_at_gamma_ev": 4.397, "failures": [], "structure_from_the_learned_potential": {"cubic_cell_side_angstrom": 10.519, "positions_angstrom": {"Al": [[8.651, 6.697, 9.251], [8.852, 1.491, 8.358], [3.574, 6.63, 4.048], [7.54, 3.464, 5.905], [1.526, 9.165, 7.847], [3.273, 3.518, 7.466], [3.372, 6.339, 7.598], [9.99, 1.674, 0.623], [2.378, 4.78, 10.457], [6.319, 5.353, 0.833], [2.718, 9.067, 2.759], [5.113, 5.047, 5.333], [8.995, 9.416, 4.201], [8.732, 7.426, 1.69]], "N": [[7.046, 3.771, 1.409], [10.512, 8.634, 6.987], [1.113, 9.132, 9.532], [5.114, 2.396, 3.145], [3.318, 0.338, 9.78], [2.446, 8.741, 4.683], [4.127, 3.233, 5.7], [8.368, 10.103, 8.362], [9.018, 4.615, 6.019], [0.405, 4.366, 3.839], [4.359, 0.434, 4.975], [5.556, 9.361, 8.612], [9.017, 2.551, 9.897], [1.519, 9.107, 1.414], [6.592, 5.151, 6.626], [1.402, 4.48, 1.551], [6.51, 4.552, 4.063], [1.118, 1.227, 0.071], [7.207, 7.779, 9.765], [8.692, 0.874, 1.67], [0.615, 6.29, 5.819], [2.145, 6.657, 0.226], [2.2, 2.148, 8.003], [4.982, 1.286, 7.606], [7.227, 5.016, 9.608], [4.994, 6.506, 8.453]], "O": [[3.699, 10.464, 2.488], [9.581, 0.531, 4.235], [7.105, 6.525, 2.06], [5.128, 3.79, 8.21], [10.216, 6.195, 8.532], [8.087, 2.624, 3.641], [3.704, 7.564, 2.456], [3.14, 9.819, 7.215], [6.346, 2.247, 9.901], [4.561, 5.597, 0.817], [6.52, 2.079, 5.507], [4.537, 8.094, 0.118], [1.686, 0.768, 5.729], [9.754, 7.526, 0.181], [3.686, 6.061, 5.893], [6.89, 10.136, 0.303], [3.074, 3.181, 10.288], [5.383, 6.803, 4.266], [7.923, 6.772, 4.676], [10.309, 8.355, 4.062], [8.271, 7.271, 7.286], [3.8, 4.855, 3.686], [1.021, 3.446, 6.152], [1.682, 6.657, 3.509], [10.139, 1.441, 7.223], [7.505, 2.569, 7.653], [9.828, 6.326, 2.385], [2.681, 4.923, 8.368], [8.226, 8.94, 2.504], [0.006, 2.238, 2.365], [8.13, 9.36, 5.69], [2.456, 2.535, 3.413], [2.029, 7.435, 7.712], [6.326, 0.054, 2.881]], "Si": [[0.44, 6.987, 7.352], [5.03, 1.705, 5.913], [9.183, 1.554, 3.114], [1.071, 1.92, 6.777], [1.847, 10.208, 0.093], [5.501, 7.817, 9.354], [2.407, 1.858, 9.663], [0.96, 7.938, 0.211], [0.668, 5.582, 2.665], [7.15, 9.49, 9.355], [6.673, 3.245, 2.988], [0.117, 4.643, 5.468], [4.272, 10.453, 8.429], [3.682, 6.984, 0.915], [3.813, 3.262, 3.93], [7.477, 10.284, 1.777], [4.871, 0.674, 3.285], [8.837, 9.011, 7.065], [1.013, 7.639, 4.729], [6.018, 2.373, 8.353], [1.187, 3.301, 2.772], [7.58, 3.289, 10.382], [6.762, 6.194, 3.679], [2.902, 10.204, 5.529], [8.046, 6.029, 6.145], [6.061, 5.212, 8.275]]}}, "structure_relaxed_by_dft": {"cubic_cell_side_angstrom": 10.496, "positions_angstrom": {"Al": [[8.621, 6.67, 9.229], [8.834, 1.488, 8.343], [3.566, 6.624, 4.039], [7.527, 3.46, 5.897], [1.516, 9.144, 7.83], [3.265, 3.506, 7.449], [3.351, 6.321, 7.585], [9.974, 1.676, 0.629], [2.332, 4.766, 10.396], [6.325, 5.355, 0.829], [2.71, 9.047, 2.75], [5.105, 5.051, 5.309], [8.968, 9.393, 4.202], [8.715, 7.419, 1.683]], "N": [[7.051, 3.773, 1.408], [10.478, 8.62, 6.975], [1.107, 9.122, 9.516], [5.109, 2.394, 3.136], [3.317, 0.336, 9.767], [2.453, 8.704, 4.673], [4.114, 3.225, 5.685], [8.348, 10.087, 8.361], [9.002, 4.603, 5.999], [0.411, 4.351, 3.824], [4.354, 0.426, 4.963], [5.546, 9.333, 8.58], [9.015, 2.549, 9.874], [1.506, 9.082, 1.419], [6.58, 5.143, 6.613], [1.383, 4.454, 1.526], [6.505, 4.557, 4.055], [1.126, 1.232, 0.086], [7.18, 7.754, 9.75], [8.659, 0.882, 1.666], [0.612, 6.275, 5.801], [2.132, 6.634, 0.223], [2.206, 2.127, 7.983], [4.971, 1.28, 7.591], [7.22, 5.005, 9.586], [4.97, 6.482, 8.44]], "O": [[3.684, 10.447, 2.479], [9.562, 0.527, 4.239], [7.102, 6.521, 2.057], [5.113, 3.781, 8.19], [10.193, 6.174, 8.52], [8.082, 2.629, 3.64], [3.697, 7.551, 2.448], [3.13, 9.798, 7.203], [6.337, 2.239, 9.889], [4.579, 5.604, 0.825], [6.513, 2.078, 5.496], [4.483, 8.096, 0.092], [1.683, 0.755, 5.705], [9.722, 7.518, 0.174], [3.679, 6.047, 5.882], [6.855, 10.113, 0.309], [3.083, 3.186, 10.254], [5.374, 6.807, 4.267], [7.915, 6.774, 4.671], [10.287, 8.341, 4.056], [8.257, 7.253, 7.282], [3.804, 4.855, 3.674], [1.02, 3.422, 6.132], [1.684, 6.633, 3.488], [10.121, 1.414, 7.21], [7.492, 2.569, 7.64], [9.804, 6.314, 2.375], [2.649, 4.905, 8.351], [8.213, 8.927, 2.503], [0.013, 2.213, 2.368], [8.087, 9.344, 5.683], [2.458, 2.522, 3.397], [2.02, 7.42, 7.696], [6.313, 0.045, 2.895]], "Si": [[0.428, 6.971, 7.334], [5.023, 1.699, 5.9], [9.164, 1.547, 3.113], [1.073, 1.902, 6.765], [1.847, 10.186, 0.106], [5.477, 7.797, 9.332], [2.415, 1.854, 9.651], [0.951, 7.918, 0.208], [0.664, 5.559, 2.641], [7.128, 9.462, 9.344], [6.668, 3.251, 2.98], [0.119, 4.626, 5.451], [4.267, 10.428, 8.415], [3.666, 6.968, 0.907], [3.81, 3.261, 3.916], [7.452, 10.264, 1.776], [4.858, 0.678, 3.273], [8.81, 9.008, 7.057], [1.014, 7.613, 4.71], [6.005, 2.365, 8.342], [1.188, 3.286, 2.756], [7.578, 3.281, 10.363], [6.755, 6.198, 3.674], [2.903, 10.172, 5.514], [8.034, 6.017, 6.134], [6.05, 5.202, 8.259]]}}, "run_times": ["melt and quench on the learned potential PET-MAD-S 1.6 (with VASP's single points, to correct its pressure), 6 runs (98 to 103 atoms): 5,895 to 10,337 s each on 4 vCPUs (AMD EPYC).", "r²SCAN+rVV10 relaxation in VASP, 6 runs (98 to 103 atoms): 246 to 343 s each on 16 vCPUs (AMD EPYC, Intel Xeon).", "r²SCAN response to a field in VASP, 4 runs (100 to 103 atoms): 500 to 1,128 s each on 16 vCPUs (AMD EPYC, Intel Xeon).", "r²SCAN+rVV10 force constants in VASP, 4 runs (100 to 103 atoms): 442 to 687 s each on 16 vCPUs (AMD EPYC).", "r²SCAN+rVV10 elastic constants in VASP, 6 runs (98 to 103 atoms): 570 to 744 s each on 16 vCPUs (AMD EPYC, Intel Xeon).", "HSE06 levels in VASP, 4 runs (100 to 103 atoms): 86 to 124 s each on 16 vCPUs (AMD EPYC, Intel Xeon).", "r²SCAN optical spectrum in VASP, 4 runs (100 to 103 atoms): 279 to 640 s each on 16 vCPUs (AMD EPYC, Intel Xeon)."]}